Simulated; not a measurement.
{"subject": "A step of wet etching: the W–N bond of WO₂(OH)–NHWO₂OH, attacked in water by OH⁻, with 3 further water molecules", "context": "The cluster is a free molecule that stands for one site of the oxidised surface of a nitride of W, with no lattice to hold it. A metal starts with at most four neighbours here, fewer than it has in many solids, and so may react far more easily than its film. Its levels include its uptake of water, which is taken to be fast, so they aren't like for like with a nonmetal's. It can take up only the case's own few waters, which it shares with any second metal, so it may still have too few. The etchant is met in TMAH, KOH and ammonia baths. Clusters and etchants are crossed systematically, so this needn't be a workable etch, and one step's rate isn't a film's etch rate.", "cluster_smiles": "[O]=[W](=[O])([OH])[NH:2][W:1](=[O])(=[O])[OH]", "etchant_smiles": "[OH-:3]", "numbered_atoms": "1 is the centre, 2 leaves it, and 3 or an atom like it attacks. Protons on N, O, S and halogens are free to move, so the names are of the starting forms.", "total_charge": -1, "method": {"search": "A learned potential (OrbMol-v2), with a correction for the solvent that we fitted to DFT, searched at random for the complexes, intermediates and saddles, with protons passing directly or by way of the other molecules. It kept only paths on which the named etchant breaks the named bond, though a water may bind the centre too, and which leave the cluster's other bonds whole. So an attack by another of the molecules, on another bond or on a capping group may be faster. It also left out structures with a further bridge to a metal, which can be much lower. Most of that search ran on a quicker network that we taught to copy the potential, which then refined the lowest. A second search tried more of the waters on each metal, and other ways of sharing them and their protons, at the minima and saddles of the likelier paths, and a third did so again at those that then seemed to decide the barrier. DFT converged those that seemed clearly lower, and ωB97M-V chose among them. B3LYP-D4 binds each of a metal's ligands about 10 kJ/mol more weakly than ωB97M-V. That, and its liking for H₃O⁺, were then allowed for in choosing those forms, the paths and the side wells. All structures are closed shells, so no path by way of radicals, or of the solid's own electrons and holes, was searched.", "structures_and_vibrations": "B3LYP-D4 in PySCF, in a C-PCM continuum of water with SMD's radii (but at least 2 Å for metals), then converged the lowest candidates, followed each saddle downhill to both its ends by relaxations in short steps, and gave the vibrations, by differences of its forces. Its basis is def2-SVP on H to F, and def2-TZVP on heavier atoms without the main groups' f functions, with diffuse functions on N, chalcogens and halogens. Every structure, vibration and energy here is from DFT or beyond. ", "energies": "Final energies are single points by PySCF, in the def2-TZVPD basis with density fitting, in SMD's continuum of water at 25 °C, with SMD18's radii for Br and I and at least 2 Å for each metal. Elements past Kr have def2's scalar-relativistic core potentials, and there is no other relativity, no spin–orbit coupling and no counterpoise correction. The second continuum is C-PCM, with 1.2 times the van der Waals radii (1.32 Å for H, and at least 2.4 Å for metals) and no surface tensions. The values in a vacuum are on the same structures. There most ions with two or more negative charges don't bind their last electrons, which only the basis holds in. CCSD(T) is a composite estimate of its basis limit in a vacuum, with ωB97M-V's solvation energy added: Hartree–Fock in quadruple zeta, MP2's correlation extrapolated from triple and quadruple zeta (both by PySCF), and Psi4's DLPNO-CCSD(T) less its local MP2 in triple zeta, with its normal cut-offs, but for a tight one on pairs and looser ones on triples. The bases are jun-cc-pV(n+d)Z for H, B to F and Al to Cl, cc-pwCVnZ for the d block, and aug-cc-pwCVnZ less its highest diffuse shell for the heavier p block, with core potentials from Cu on. The d block's outer cores and the heavier p block's d shells are correlated, and other cores are frozen. On 14 small reactions of ours, the local approximation was 0.014 eV (0.6% of their mean size) from canonical CCSD(T) on average, and at most 0.04 eV (3%), and bound every complex a little too weakly.", "charges_and_bond_orders": "Charges, Wiberg's bond orders (both in intrinsic atomic orbitals) and frontier levels are ωB97M-V's in SMD. Atoms are numbered by their lines in that point's own structure, and angles are in degrees.", "free_energies": "A free energy adds to each method's energy the zero-point and thermal terms of a rigid rotor and harmonic oscillator, with Grimme's free-rotor entropy for soft modes, at 1 mol/L. Each state is the lowest arrangement that was found for it, with no symmetry number or entropy of conformers, so values are for one bond. Changes of conformer and of hydrogen bonds, the moves of protons away from an intermediate's centre or within the reactants' and products' complexes, and a metal's uptake of water are all taken to be fast.", "barriers_and_rates": "The barrier is the largest rise in free energy along the path, from the separate reactants, their complex, or any intermediate that is reached before that rise's top. B3LYP-D4, with estimated thermal terms, judges which minima off the path are so reached. But where such a minimum seemed deep enough to raise the barrier, and its way in lay within about 30 kJ/mol of that top, ωB97M-V at 25 °C settles it for all methods. Every method's barrier is along the path that is lowest by ωB97M-V, which needn't be its own lowest. Rates are Eyring's, with no tunnelling or recrossing. The continuum is that of pure water at 25 °C at every temperature, which is a rough stand-in for a hot or concentrated bath, and its own entropy is counted in the energy. Bringing molecules together costs a gas's entropy here, so a barrier from the separate reactants probably grows too fast with temperature, by roughly 15 kJ/mol in 100 K, and these rates give no reliable activation energy."}, "known_errors": "These calculations missed their check against measurements, in every method. On 31 measured rates of molecules in water, ωB97M-V's barriers are 13 kJ/mol (17%) off on average, which is over a hundredfold in rate. It orders 49 of 53 clearly different pairs of molecules' rates rightly, but its differences are about as far off as the measured ones are large. Against 19 etch rates of Si, Ge and their compounds, each taken as one site's barrier, it's 27 kJ/mol (30%) off, and orders only 16 of 21 clear pairs rightly, so it doesn't predict selectivities. Its 22 activation energies are 30 kJ/mol (51%) too low on average. No molecule tested an oxidation, fluoride's attack on Si, or any bond of Si or Ge but Si–O, and nothing tested HfO₂, ZrO₂, a low-k film or any III–V compound but AlN. For metals, ωB97M-V's barriers are 15 kJ/mol (29%) too low on average for eight exchanges on dissolved Al and Ga. Against nine etch rates of metals' oxides they are 44 (54%) too low, and order only 8 of 14 clear pairs rightly. Water's own path also runs in such a bath, so a barrier above water's doesn't mean that this etchant slows the step. In our own tests, three new searches in place of the one, with an earlier and less thorough way of following them up, moved 102 barriers by 4 kJ/mol (6%) on average, 13 of them by over 10, and by at most 26. Converging and vibrating the structures again in a triple-zeta basis on every atom moved 21 smaller cases' barriers by 1.2 kJ/mol (1.4%) on average, and by at most 4. The forces leave out the grid's response. Adding it, on a finer grid, moved 34 structures' free energies by 0.3 kJ/mol on average (0.4% of a typical barrier), and by at most 3.", "separate_reactants": {"about": "The zero of every level is the cluster alone at 1 mol/L, and the etchant together with its waters at 1 mol/L, each in the continuum. Its metal has taken up no more water there, so the other levels include any that it then binds.", "cluster": {"centre": "W6", "centre's_charge": 2.09, "centre's_neighbours": [{"atoms": "W6–N5", "group": "NH(W), which leaves", "length_ang": 1.965, "bond_order": 0.86, "charge": -1.01, "hydrogen_bonds_accepted": 0}, {"atoms": "W6–O7", "group": "O", "length_ang": 1.73, "bond_order": 1.67, "charge": -0.71, "hydrogen_bonds_accepted": 0, "angle_from_the_leaving_atom": 108}, {"atoms": "W6–O8", "group": "OH", "length_ang": 1.885, "bond_order": 0.89, "charge": -0.78, "hydrogen_bonds_accepted": 0, "angle_from_the_leaving_atom": 112}, {"atoms": "W6–O9", "group": "O", "length_ang": 1.725, "bond_order": 1.7, "charge": -0.7, "hydrogen_bonds_accepted": 0, "angle_from_the_leaving_atom": 108}], "highest_filled_eV": -10.733, "lowest_empty_eV": -0.063}, "etchant_with_its_waters": {"molecules": "OH⁻ + 3 H₂O", "highest_filled_eV": -9.85}}, "mechanism": "hydrolysis, in which the metal's uptake of water isn't counted as a step of its own", "lowest_path_found": [{"point": "the reactants' complex", "molecules": "W₂H₆NO₈⁻ + 2 H₂O", "free_energy_at_25_C_kJ_per_mol": {"ωB97M-V": -117.8, "PBE0-D3(BJ)": -109.2, "r²SCAN-D4": -123.8, "LC-ωPBE-D3(BJ)": -117.4, "ωB97M-V in C-PCM": -147.8}, "energy_without_thermal_terms_by_ωB97M-V_kJ_per_mol": -214.8, "centre": "W6", "centre's_charge": 2.03, "centre's_neighbours": [{"atoms": "W6–N5", "group": "NH₂(W), which leaves", "length_ang": 2.514, "bond_order": 0.2, "charge": -0.97, "hydrogen_bonds_accepted": 0}, {"atoms": "W6–O7", "group": "O", "length_ang": 1.748, "bond_order": 1.59, "charge": -0.77, "hydrogen_bonds_accepted": 0, "angle_from_the_leaving_atom": 84}, {"atoms": "W6–O8", "group": "O", "length_ang": 1.748, "bond_order": 1.6, "charge": -0.76, "hydrogen_bonds_accepted": 0, "angle_from_the_leaving_atom": 174}, {"atoms": "W6–O9", "group": "OH", "length_ang": 1.932, "bond_order": 0.78, "charge": -0.84, "hydrogen_bonds_accepted": 0, "angle_from_the_leaving_atom": 78}, {"atoms": "W6–O12", "group": "OH₂", "length_ang": 2.28, "bond_order": 0.25, "charge": -0.76, "hydrogen_bonds_accepted": 0, "angle_from_the_leaving_atom": 83}, {"atoms": "W6–O13", "group": "OH", "length_ang": 1.931, "bond_order": 0.78, "charge": -0.84, "hydrogen_bonds_accepted": 0, "angle_from_the_leaving_atom": 80}]}, {"point": "saddle 1", "what": "Between the two ends of its descents, W6–N5 breaks.", "unstable_mode_per_cm": "93i", "that_mode_mostly_changes": ["N5–W6"], "free_energy_at_25_C_kJ_per_mol": {"ωB97M-V": -103.3, "PBE0-D3(BJ)": -100.9, "r²SCAN-D4": -113.7, "LC-ωPBE-D3(BJ)": -103.2, "ωB97M-V in C-PCM": -137.2}, "energy_without_thermal_terms_by_ωB97M-V_kJ_per_mol": -192.1, "centre": "W6", "centre's_charge": 2.07, "centre's_neighbours": [{"atoms": "W6–N5", "group": "NH₂(W), which leaves", "length_ang": 3.393, "bond_order": 0, "charge": -0.95, "hydrogen_bonds_accepted": 0}, {"atoms": "W6–O7", "group": "O", "length_ang": 1.747, "bond_order": 1.6, "charge": -0.77, "hydrogen_bonds_accepted": 0, "angle_from_the_leaving_atom": 76}, {"atoms": "W6–O8", "group": "O", "length_ang": 1.738, "bond_order": 1.63, "charge": -0.75, "hydrogen_bonds_accepted": 0, "angle_from_the_leaving_atom": 176}, {"atoms": "W6–O9", "group": "OH", "length_ang": 1.919, "bond_order": 0.81, "charge": -0.83, "hydrogen_bonds_accepted": 0, "angle_from_the_leaving_atom": 68}, {"atoms": "W6–O12", "group": "OH₂", "length_ang": 2.278, "bond_order": 0.26, "charge": -0.76, "hydrogen_bonds_accepted": 0, "angle_from_the_leaving_atom": 89}, {"atoms": "W6–O13", "group": "OH", "length_ang": 1.9, "bond_order": 0.85, "charge": -0.83, "hydrogen_bonds_accepted": 0, "angle_from_the_leaving_atom": 78}]}, {"point": "the products' complex", "molecules": "WH₇NO₅ + WHO₄⁻ + H₂O", "free_energy_at_25_C_kJ_per_mol": {"ωB97M-V": -180.3, "PBE0-D3(BJ)": -173.8, "r²SCAN-D4": -192.2, "LC-ωPBE-D3(BJ)": -183.0, "ωB97M-V in C-PCM": -220.6}, "energy_without_thermal_terms_by_ωB97M-V_kJ_per_mol": -275.0, "centre": "W6", "centre's_charge": 2.08, "centre's_neighbours": [{"atoms": "W6–N5", "group": "NH₃(W), which leaves", "length_ang": 6.371, "bond_order": 0, "charge": -0.81, "hydrogen_bonds_accepted": 0}, {"atoms": "W6–O7", "group": "O", "length_ang": 1.778, "bond_order": 1.37, "charge": -0.86, "hydrogen_bonds_accepted": 1}, {"atoms": "W6–O8", "group": "O", "length_ang": 1.759, "bond_order": 1.51, "charge": -0.84, "hydrogen_bonds_accepted": 0}, {"atoms": "W6–O12", "group": "OH", "length_ang": 1.889, "bond_order": 0.86, "charge": -0.85, "hydrogen_bonds_accepted": 0}, {"atoms": "W6–O13", "group": "O", "length_ang": 1.772, "bond_order": 1.4, "charge": -0.85, "hydrogen_bonds_accepted": 1}]}], "barrier": {"at_25_C_kJ_per_mol": {"ωB97M-V": 14.6, "PBE0-D3(BJ)": 8.3, "r²SCAN-D4": 10.1, "LC-ωPBE-D3(BJ)": 14.2, "ωB97M-V in C-PCM": 10.6}, "range_over_the_methods_kJ_per_mol": 6.3, "that_range_as_percent_of_ωB97M-V's_barrier": 43, "by_ωB97M-V_it_runs": "from the reactants' complex to saddle 1", "its_parts_by_ωB97M-V_kJ_per_mol": {"energy_in_a_vacuum": 2.5, "the_continuum": 20.2, "zero_point_energy": -7.2, "thermal_enthalpy": 0.0, "minus_T_times_entropy": -0.8}, "the_same_rise_by_the_structures'_B3LYP-D4_kJ_per_mol": 5.8}, "rates": [{"celsius": 25, "barrier_by_ωB97M-V_kJ_per_mol": 14.6, "log10_of_the_rate_per_second_with_1_mol_per_L_of_etchant": {"ωB97M-V": 10.2, "PBE0-D3(BJ)": 11.3, "r²SCAN-D4": 11.0, "LC-ωPBE-D3(BJ)": 10.3, "ωB97M-V in C-PCM": 10.9}}, {"celsius": 80, "barrier_by_ωB97M-V_kJ_per_mol": 14.6, "log10_of_the_rate_per_second_with_1_mol_per_L_of_etchant": {"ωB97M-V": 10.7, "PBE0-D3(BJ)": 11.6, "r²SCAN-D4": 11.4, "LC-ωPBE-D3(BJ)": 10.8, "ωB97M-V in C-PCM": 11.3}}], "net_reaction": {"about": "That bond's reaction with the neutral reagent, between separate molecules in the continuum with no explicit water, each at 1 mol/L but for water, which is pure. The form of [NH2][W](=[O])(=[O])[OH] that is used has NH₃(W) and O(W) in place of the named form's NH₂(W) and OH(W), since none was found that is clearly lower by ωB97M-V. Against eight measured equilibria, ωB97M-V's net reactions are 28 kJ/mol (109%) too favourable for the four in which HF replaces a borate's OH, and 6 (47%) off on average for the rest.", "smiles": "O + [O]=[W](=[O])([OH])[NH][W](=[O])(=[O])[OH] >> [NH2][W](=[O])(=[O])[OH] + [O]=[W](=[O])([OH])[OH]", "free_energy_at_25_C_kJ_per_mol": {"ωB97M-V": -50.4, "PBE0-D3(BJ)": -48.0, "r²SCAN-D4": -55.8, "LC-ωPBE-D3(BJ)": -50.9, "CCSD(T)": -55.1, "ωB97M-V in C-PCM": -48.9}, "energy_without_thermal_terms_by_ωB97M-V_kJ_per_mol": -41.8}, "starts_in_the_search": 11030, "series": ["MO₂(OH)–NHMO₂OH, in which what changes is the element M", "WO₂(OH)–NHWO₂OH with each etchant"], "structures_ang": {"the separate cluster": ["O 1.040 -1.077 -1.860", "W 0.674 -1.656 -0.275", "O 2.083 -2.374 0.423", "O -0.694 -2.953 -0.305", "N 0.185 -0.097 0.815", "W -0.658 1.573 0.216", "O -1.735 1.180 -1.079", "O 0.614 2.803 -0.432", "O -1.555 2.213 1.544", "H -1.362 -2.948 -1.013", "H 0.420 -0.152 1.815", "H 0.988 3.489 0.150"], "the reactants' complex": ["O 0.909 2.080 -1.194", "W -0.585 2.143 -0.240", "O -0.262 2.167 1.491", "O -1.515 3.556 -0.698", "N -1.595 0.446 -0.679", "W -0.507 -1.787 -1.070", "O -1.850 -2.031 -2.162", "O 0.390 -3.279 -1.222", "O -1.461 -2.102 0.581", "O -0.577 -0.357 2.611", "O 2.955 0.706 -0.026", "O 0.972 -1.026 0.488", "O 0.617 -0.673 -2.176", "H -0.349 -0.444 3.548", "H -2.309 0.235 0.027", "H -1.292 -1.568 1.384", "H -0.542 0.603 2.399", "H 3.574 0.390 -0.702", "H 2.347 1.323 -0.499", "H 0.607 -0.768 1.367", "H 1.729 -0.414 0.277", "H -2.093 0.550 -1.570", "H 0.837 0.248 -1.935"], "saddle 1": ["O 0.788 1.813 -1.174", "W -0.716 2.223 -0.282", "O -0.433 2.168 1.459", "O -1.245 3.818 -0.792", "N -2.085 0.904 -0.706", "W -0.315 -1.967 -1.068", "O -1.651 -2.157 -2.178", "O 0.519 -3.488 -1.173", "O -1.413 -1.978 0.506", "O -0.440 -0.363 2.528", "O 2.924 0.705 0.050", "O 1.126 -1.220 0.530", "O 0.728 -0.733 -2.067", "H -0.304 -0.410 3.486", "H -2.397 0.182 -0.056", "H -1.163 -1.497 1.325", "H -0.462 0.593 2.281", "H 3.595 0.494 -0.618", "H 2.243 1.242 -0.427", "H 0.730 -0.916 1.384", "H 1.846 -0.567 0.307", "H -2.665 0.936 -1.545", "H 0.788 0.217 -1.771"], "the products' complex": ["O -3.318 0.112 -1.255", "W -1.686 -0.168 -0.732", "O -1.829 -0.625 0.972", "O -1.481 -1.959 -1.470", "N -0.946 0.357 -2.899", "W 1.343 -0.861 2.921", "O 2.057 0.744 2.648", "O 2.093 -1.602 4.329", "O 0.618 -0.484 -0.650", "O -1.133 1.659 -0.475", "O 1.512 1.891 0.268", "O -0.516 -0.705 3.214", "O 1.619 -1.856 1.481", "H 1.098 0.361 -0.460", "H 0.072 0.297 -2.977", "H -1.079 -0.659 2.376", "H -0.222 1.890 -0.185", "H 0.930 -1.097 0.064", "H 2.229 2.460 -0.048", "H -0.594 -2.348 -1.516", "H 1.775 1.559 1.167", "H -1.208 1.309 -3.169", "H -1.334 -0.276 -3.603"]}, "run_times": ["search by a learned potential (OrbMol-v2) plus a model of solvation, 8 runs (8 to 23 atoms): 17 to 885 s each on 16 vCPUs (AMD EPYC).", "convergence of saddles, with the descents to their ends, by B3LYP-D4 in C-PCM water, in PySCF (23 atoms): 694 s on 8 vCPUs (AMD EPYC).", "relaxation of the lowest candidates by B3LYP-D4 in C-PCM water, in PySCF, 6 runs (12 to 23 atoms): 243 to 743 s each on 8 vCPUs (AMD EPYC, Intel Xeon).", "vibrations by B3LYP-D4 in C-PCM water, in PySCF, 5 runs (12 to 23 atoms): 219 to 1,300 s each on 16 vCPUs (AMD EPYC, Intel Xeon).", "def2-TZVPD single points in PySCF, in four functionals in SMD water, and in ωB97M-V also in C-PCM and a vacuum, 6 runs (23 atoms): 758 to 1,266 s each on 8 vCPUs (AMD EPYC, Intel Xeon).", "relaxation of the lowest candidates by B3LYP-D4 in C-PCM water, in PySCF, 5 runs (3 to 11 atoms): 17 to 108 s each on 4 vCPUs (AMD EPYC).", "vibrations by B3LYP-D4 in C-PCM water, in PySCF, 5 runs (3 to 11 atoms): 7 to 127 s each on 4 vCPUs (AMD EPYC).", "search by a learned potential (OrbMol-v2) plus a model of solvation, 3 runs (3 to 8 atoms): 10 to 144 s each on 4 vCPUs (AMD EPYC).", "def2-TZVPD single points in PySCF, in four functionals in SMD water, and in ωB97M-V also in C-PCM and a vacuum, 6 runs (3 to 12 atoms): 18 to 592 s each on 4 vCPUs (AMD EPYC, Intel Xeon)."]}